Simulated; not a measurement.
{"formula": "RaAg2SnS4", "space_group": "I222", "property": "refractive index and optical absorption", "method": {"name": "r²SCAN+rVV10 by independent particles, moved to HSE06's gap, without excitons, local fields, phonons or spin–orbit coupling", "program": "dft", "known_error": "In our tests on 54 crystals with direct gaps over 1.2 eV, it missed the refractive index measured below the gap by 3% on average, while Abbe numbers were about a quarter too high, and absorption near the edge was often only half the measured."}, "notes": ["The onsets share the error of HSE06's gap. In our tests on 80 compounds of Cu or Ag, HSE06 missed the measured gap by 0.35 eV on average, and was usually too narrow.", "Coordinates of k are in the reciprocal axes of the conventional cell.", "The remaining notes are on the crystal's structure and ground state.", "Nearly all the compounds of Ra from which the hull is built are copies of like elements' compounds, so a missing competing phase is likelier than usual.", "r²SCAN+rVV10 puts Cu's and Ag's filled d levels too high, so such a compound's gap is typically 0.6 to 1.1 eV too narrow, and can close."], "caution": "Some of these results are doubtful; see the notes after them.", "values": {"refractive_index_at_long_wavelengths": 2.41, "electronic_permittivity": 5.83, "refractive_index_at_589_nm": 2.58, "refractive_index_at_589_nm_by_polarisation": {"along a": 2.63, "along b": 2.63, "along c": 2.48}, "birefringence_at_long_wavelengths": 0.129, "birefringence_at_589_nm": 0.148, "abbe_number": null, "onset_of_direct_absorption_at_1_per_μm_eV": 2.89, "onset_above_band_gap_eV": 1.45, "onset_of_direct_absorption_at_10_per_μm_eV": 3.31, "direct_absorption_at_589_nm_per_μm": 0.086, "efficiency_of_an_ideal_solar_cell_0.5_μm_thick_by_direct_absorption_percent": 4.6}, "structure": {"cell": {"a": 6.823, "b": 7.263, "c": 8.29}, "sites": [["Ag", "4i", 0, 0, 0.3155], ["Ra", "2b", 0.5, 0, 0], ["Sn", "2d", 0, 0.5, 0], ["S", "8k", 0.2029, 0.309, 0.168]], "relaxed_in": "r²SCAN+rVV10", "starting_structure": "a guess, made by putting other elements into another crystal's structure, with its cell estimated from like compounds, by learned potentials and a fit to DFT's volumes"}, "ground_state": {"method": "r²SCAN+rVV10", "program": "dft", "energy_above_hull_meV_per_atom": 0, "magnetic_order": "none"}, "notes_on_the_results": {"notes": ["Every transition is moved up by 0.67 eV, which makes the least direct gap 2.03 eV, as in HSE06. The band gap in HSE06 is 1.44 eV, and without phonons nothing is absorbed between the two.", "The transition across r²SCAN+rVV10's least direct gap, at the zone-boundary point k = (0, 0, 1), is weak: its Kane energy 2|p|²/m is 0.09 eV, as a mean over polarisations (0.00 along a, 0.00 along b and 0.26 along c). The first transition at that point whose mean Kane energy is 1 eV or more lies 1.28 eV higher.", "Direct absorption that is under 1 per μm, but can still matter in a thick piece, begins at the least direct gap of 2.03 eV.", "Some polarisation reaches 1 per μm at 2.74 eV, and at 2.97 eV all of them do, a spread of 0.23 eV. By axis, it is first reached at 2.74 eV along a, 2.97 eV along b and 2.97 eV along c.", "Up to 9 eV, the mean ε₂, smoothed by 0.1 eV, has a peak of 7.3 at 7.0 eV.", "Light of 589 nm lies above the direct gap, so the index there is the real part of a complex one, which we haven't tested and which can change fast with the wavelength. The mean index rises by 0.1554 from 656 to 486 nm, for an Abbe number of 10.2, which doesn't count, since the crystal absorbs at or near those wavelengths.", "Sunlight (AM1.5G) offers 31.2 mA/cm² above the band gap of 1.44 eV, of which a film 500 nm thick on a mirror, with no reflection at its front, absorbs 4.6 by direct transitions. With only the radiative loss of a perfect absorber with that gap, a film's efficiency would be 4.6%. With so indirect a gap a real film also absorbs with a phonon's help, as silicon does, and could be far more efficient."]}, "run_times": {"this_property": ["HSE06 single point (8 atoms, 96 k-points): 16 s on 16 vCPUs (AMD EPYC).", "r²SCAN+rVV10 single point with independent-particle optics, 2 runs (8 atoms, 192 k-points): 33 s (1 k-point for the optics, 18 empty bands) and 8.3 min (43 empty bands, k·p interpolation between the k-points) on 4 vCPUs (AMD EPYC).", "Together these used 40 vCPU-minutes."]}}